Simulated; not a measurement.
{"material": "amorphous SiO₂/largely crystalline HfO₂ with an oxide layer of 50% Sn and 50% Ti, at 10.9×10¹⁴ cations/cm²", "family": "thinner and thicker dipole layers between amorphous silica and largely crystalline hafnia", "design": {"dopant": "Ti", "codopant": "Sn", "share": 50, "cations": 12}, "added_cations_1e14_per_cm2": {"Sn": 5.44, "Ti": 5.44}, "method": "Learned potentials made this structure. NEP89 quenched the two films, and PET-MAD relaxed them, and then, with every mass set to 25 u, melted the middle of the stack at 5000 K, held it at 3200 K for 4.5 ps, cooled it to 1400 K in 9 ps and then to 100 K, and relaxed it. r²SCAN at 500 eV (PAW, Γ point, dipole correction) then relaxed it for up to 12 steps, towards 0.12 eV/Å. Atoms tagged 0 stayed where the potentials put them, and those tagged 2 moved as one body. The undoped stacks' and crystalline oxides' values were calculated beforehand in the DFT code, with the same PAW files. A threshold shift is the vacuum step of a blank, which is the same stack with a layer of HfO₂, less this stack's. The blank's layer has as many cations as this one. What HSE06 adds to the blank is taken from a blank with eight. No cell was tested for whether bonds still join the silica to the hafnia.", "check_against_measurements": "At this dose the method failed its check. With La, Al and Y, mean shifts from the blank were 0.37 V off, where predicting no shift gives 0.29, though the three came out in the measured order. From the stack with no layer, which wasn't the check's zero, they were 0.20 V off. The measured values were interpolated or scaled from other doses, and the other elements and quantities are unchecked at this one. No measured shift was compared for Sn. Measured with Ti alone, in other stacks: about +0.25 V for 1 nm of its oxide (Maeng et al., Applied Physics Letters 96, 082905, 2010).", "limits": "There is no silicon channel, gate metal or fixed charge, and the layer was put at the interface by hand. The potentials have no explicit long-range electrostatics. PET-MAD's energies favour large dipoles more than r²SCAN's do, so it probably exaggerates differences between layers. The slab's free faces can set its gap. The melt's height is fixed by an assumed volume for each oxide, which the added thickness mostly repeats.", "note": "This is one small glass. Its step scatters from glass to glass by 0.6 to 1.2 V, depending on the layer, so only the mean of many is a prediction. A state's shares are as the DFT code divides it among the atoms, and another division would give other shares.", "zero_of_the_shifts": "The blank only adds HfO₂ to HfO₂, which should shift nothing, yet its vacuum step lies 0.41 ± 0.05 V from that of the stack with no layer, for an unknown cause. So the zero of these shifts is unsure by about that much, and those from the blank were mostly more negative than the measured ones. This layer's mean shift is negative from the blank and positive from the stack with no layer, so the calculation doesn't show which way it moves a threshold.", "threshold_shift_of_all_cells_V": {"mean": -0.137, "standard_error": 0.065, "cells": 120, "mean_from_the_stack_with_no_layer": 0.294}, "r2SCAN": {"vacuum_step_hafnia_less_silica_eV": -2.584, "slab_gap_eV": 1.999, "highest_filled_state_shares": {"O": 0.96, "Si": 0.03, "Hf": 0.0, "Sn": 0.01, "Ti": 0.0}, "lowest_empty_state_shares": {"O": 0.44, "Si": 0.0, "Hf": 0.02, "Sn": 0.35, "Ti": 0.19}, "threshold_shift_V": 0.928, "largest_force_left_eV_per_angstrom": 0.392, "dopants": {"Sn": {"effective_coordination_number": 4.74, "oxygen_bond_angstrom": 2.012, "share_of_its_oxygens_on_Si": 0.16, "share_of_its_oxygens_on_Hf": 0.24}, "Ti": {"effective_coordination_number": 4.5, "oxygen_bond_angstrom": 1.875, "share_of_its_oxygens_on_Si": 0.0, "share_of_its_oxygens_on_Hf": 0.36}}, "Si_O_Si_bridges": 46, "oxygens_on_one_Si": 4, "O_O_bonds": 0}, "structure_from_the_learned_potentials": {"cell_angstrom": [10.5, 10.5, 31.0], "elements": "O O O O O O O O Si O Si O O O Si O Si O O Si O Si O O Si Si Si O O O Si O O O Si O Si O O O Si O O O O O O O O Si Si Si Si O Si O O O O Si O O Si O Si O Si O O O Si Si Hf O O Hf Hf O O O O Hf O O O O O Hf O Hf O O O O Hf O O Hf O Hf O Hf O O O O O O Hf O O O O Hf Hf Hf O Hf O O Hf O O O Hf O Hf O O O Hf Hf O O Hf O Hf O O O Hf O Hf O O O Sn Sn O Ti O O Sn O Sn Ti O O O Ti Ti O O Sn O O O Ti O O O O O O O O Sn O Ti O", "tags": "001010101101101100101000000111100101010101101000101000101111001110101011212122221212212111121121211212122211222212112122112122122122112111121211111111111111111111111111111111111111", "positions_angstrom": [[5.346, 7.885, 5.79], [6.791, 5.822, 6.191], [5.01, 8.867, 12.264], [0.037, 2.566, 7.006], [7.178, 3.53, 12.701], [3.437, 4.273, 8.425], [8.852, 5.48, 12.399], [1.665, 0.792, 6.038], [3.742, 8.121, 11.575], [8.896, 0.139, 10.284], [1.586, 2.216, 6.8], [7.351, 4.906, 10.334], [0.205, 9.064, 10.565], [2.336, 8.826, 7.537], [7.477, 0.687, 9.835], [1.718, 3.431, 10.189], [7.77, 0.373, 6.639], [4.191, 5.452, 6.167], [4.25, 4.095, 17.667], [1.474, 7.513, 8.013], [5.25, 1.658, 12.446], [8.383, 5.905, 6.46], [7.542, 0.557, 8.235], [5.347, 9.317, 7.987], [9.937, 8.491, 6.25], [5.214, 8.133, 9.102], [2.143, 9.734, 6.176], [1.223, 3.689, 15.187], [6.344, 6.021, 12.679], [3.917, 8.435, 9.972], [10.189, 10.45, 11.192], [5.153, 6.782, 8.186], [8.458, 3.424, 8.326], [4.364, 4.084, 12.271], [2.932, 2.97, 9.24], [2.252, 8.656, 11.89], [5.375, 6.476, 6.589], [7.636, 8.916, 12.418], [8.534, 5.994, 8.086], [3.66, 6.551, 11.811], [9.028, 3.075, 6.828], [7.62, 0.944, 13.156], [9.909, 4.946, 10.03], [8.937, 9.77, 6.34], [0.57, 6.576, 11.81], [9.098, 7.178, 5.714], [3.725, 9.862, 5.735], [1.899, 6.135, 7.234], [6.311, 10.298, 10.512], [8.52, 4.809, 9.196], [6.391, 8.947, 11.413], [2.922, 4.879, 6.994], [5.168, 9.394, 6.358], [10.449, 7.977, 7.705], [8.402, 10.023, 13.354], [0.84, 8.941, 5.472], [6.422, 7.865, 10.179], [0.509, 1.329, 11.097], [9.892, 10.216, 12.759], [1.258, 2.682, 11.55], [6.382, 10.398, 5.925], [2.355, 1.893, 8.187], [1.155, 7.844, 10.994], [4.068, 2.382, 10.223], [6.826, 2.028, 12.244], [8.192, 1.866, 6.131], [4.057, 2.593, 11.869], [2.261, 3.598, 6.203], [1.626, 7.201, 9.574], [8.988, 4.465, 5.976], [10.225, 5.212, 11.607], [7.355, 4.998, 11.993], [3.872, 2.409, 25.103], [1.431, 7.6, 21.806], [2.583, 4.162, 25.473], [5.293, 7.628, 20.27], [1.206, 4.161, 24.004], [0.084, 9.411, 23.707], [7.864, 5.904, 23.513], [7.858, 9.406, 23.512], [7.228, 1.052, 17.32], [3.868, 9.409, 25.104], [1.885, 5.974, 16.437], [5.337, 5.91, 23.706], [5.022, 7.659, 25.524], [6.846, 4.175, 21.922], [2.61, 9.409, 23.521], [5.248, 4.36, 19.472], [5.874, 9.66, 16.035], [0.038, 4.265, 19.314], [9.094, 6.321, 19.434], [7.828, 7.658, 25.465], [1.03, 2.517, 20.053], [3.916, 4.008, 21.04], [1.205, 7.662, 24.005], [4.242, 9.325, 20.06], [2.577, 0.659, 25.475], [2.809, 9.37, 21.464], [6.21, 5.954, 15.869], [3.874, 5.909, 25.101], [9.124, 0.771, 21.644], [6.457, 4.161, 23.998], [6.636, 0.641, 21.807], [10.269, 7.662, 25.528], [5.024, 4.16, 25.526], [2.58, 7.662, 25.477], [9.018, 1.911, 19.344], [1.198, 5.824, 19.882], [9.117, 9.409, 25.096], [2.614, 5.913, 23.52], [0.086, 2.411, 23.707], [5.333, 9.411, 23.708], [1.56, 4.185, 21.967], [9.119, 2.41, 25.097], [5.201, 0.679, 20.23], [0.114, 0.594, 20.231], [5.02, 0.66, 25.528], [2.618, 2.44, 21.388], [7.827, 0.662, 25.461], [10.267, 0.66, 25.525], [0.158, 7.736, 20.087], [3.934, 7.528, 21.75], [7.83, 4.162, 25.474], [6.662, 7.724, 21.816], [6.45, 0.661, 23.996], [7.861, 2.418, 23.513], [8.093, 9.423, 21.42], [0.089, 5.912, 23.712], [10.271, 4.159, 25.527], [1.384, 0.661, 21.885], [1.204, 0.661, 24.003], [9.118, 5.908, 25.099], [6.197, 2.513, 19.97], [9.197, 7.583, 21.624], [6.453, 7.661, 23.995], [0.61, 0.785, 18.139], [2.719, 5.816, 21.318], [4.001, 4.612, 15.103], [1.442, 9.43, 20.027], [2.612, 2.407, 23.521], [8.052, 5.857, 21.33], [5.334, 2.411, 23.708], [7.869, 2.449, 21.231], [9.162, 4.12, 20.878], [1.59, 3.572, 17.87], [6.538, 7.763, 17.799], [9.702, 8.592, 16.164], [4.51, 5.703, 13.368], [9.459, 9.414, 19.95], [9.061, 1.195, 17.576], [0.52, 7.905, 18.01], [3.637, 8.11, 17.236], [7.962, 6.006, 17.75], [4.19, 7.345, 14.467], [5.218, 7.724, 16.08], [1.915, 7.728, 16.837], [3.422, 1.751, 19.497], [6.719, 4.44, 17.873], [7.249, 2.074, 10.648], [2.45, 4.305, 16.237], [2.145, 1.839, 18.119], [5.875, 2.662, 15.586], [2.56, 2.197, 12.393], [9.671, 3.969, 15.446], [9.505, 4.509, 17.614], [6.776, 9.512, 19.796], [8.534, 9.504, 14.847], [5.505, 4.289, 16.319], [0.369, 3.846, 12.258], [8.778, 9.727, 17.522], [3.229, 1.548, 16.665], [1.05, 8.664, 15.522], [3.881, 0.727, 21.748], [9.56, 2.03, 16.162], [4.064, 6.11, 19.677], [5.214, 0.175, 18.235], [5.19, 1.057, 16.459], [6.569, 5.918, 19.934], [6.874, 9.699, 17.887], [8.854, 6.849, 16.221]]}, "structure_after_r2SCAN": {"cell_angstrom": [10.5, 10.5, 31.0], "elements": "O O O O O O O O Si O Si O O O Si O Si O O Si O Si O O Si Si Si O O O Si O O O Si O Si O O O Si O O O O O O O O Si Si Si Si O Si O O O O Si O O Si O Si O Si O O O Si Si Hf O O Hf Hf O O O O Hf O O O O O Hf O Hf O O O O Hf O O Hf O Hf O Hf O O O O O O Hf O O O O Hf Hf Hf O Hf O O Hf O O O Hf O Hf O O O Hf Hf O O Hf O Hf O O O Hf O Hf O O O Sn Sn O Ti O O Sn O Sn Ti O O O Ti Ti O O Sn O O O Ti O O O O O O O O Sn O Ti O", "tags": "001010101101101100101000000111100101010101101000101000101111001110101011212122221212212111121121211212122211222212112122112122122122112111121211111111111111111111111111111111111111", "positions_angstrom": [[5.346, 7.885, 5.79], [6.791, 5.822, 6.191], [4.986, 8.885, 12.257], [0.037, 2.566, 7.006], [7.172, 3.512, 12.739], [3.437, 4.273, 8.425], [8.93, 5.375, 12.471], [1.665, 0.792, 6.038], [3.734, 8.159, 11.506], [8.949, 0.12, 10.269], [1.586, 2.216, 6.8], [7.381, 4.913, 10.377], [0.036, 8.824, 10.752], [2.336, 8.826, 7.537], [7.527, 0.682, 9.829], [1.725, 3.379, 10.223], [7.77, 0.373, 6.639], [4.191, 5.452, 6.167], [4.075, 4.076, 17.559], [1.474, 7.513, 8.013], [5.26, 1.656, 12.448], [8.383, 5.905, 6.46], [7.542, 0.557, 8.235], [5.347, 9.317, 7.987], [9.937, 8.491, 6.25], [5.214, 8.133, 9.102], [2.143, 9.734, 6.176], [1.168, 4.224, 14.908], [6.433, 6.008, 12.742], [3.911, 8.528, 9.938], [10.203, 10.332, 11.199], [5.153, 6.782, 8.186], [8.458, 3.424, 8.326], [4.342, 4.06, 12.237], [2.932, 2.97, 9.24], [2.224, 8.558, 11.896], [5.375, 6.476, 6.589], [7.618, 8.91, 12.434], [8.534, 5.994, 8.086], [3.762, 6.568, 11.632], [9.028, 3.075, 6.828], [7.572, 0.927, 13.219], [9.91, 4.9, 10.042], [8.937, 9.77, 6.34], [0.706, 6.347, 11.846], [9.098, 7.178, 5.714], [3.725, 9.862, 5.735], [1.899, 6.135, 7.234], [6.347, 10.325, 10.535], [8.52, 4.809, 9.196], [6.38, 8.971, 11.412], [2.922, 4.879, 6.994], [5.168, 9.394, 6.358], [10.449, 7.977, 7.705], [8.383, 10.021, 13.347], [0.84, 8.941, 5.472], [6.399, 7.872, 10.205], [0.71, 1.08, 11.005], [9.866, 10.297, 12.785], [1.269, 2.51, 11.514], [6.382, 10.398, 5.925], [2.355, 1.893, 8.187], [1.131, 7.688, 11.034], [4.072, 2.355, 10.214], [6.838, 2.013, 12.251], [8.192, 1.866, 6.131], [4.059, 2.557, 11.844], [2.261, 3.598, 6.203], [1.622, 7.19, 9.58], [8.988, 4.465, 5.976], [10.266, 5.046, 11.618], [7.421, 4.964, 12.023], [3.558, 2.441, 24.919], [1.174, 7.633, 21.638], [2.269, 4.194, 25.289], [5.01, 7.675, 20.101], [0.893, 4.193, 23.819], [-0.23, 9.444, 23.523], [7.55, 5.936, 23.329], [7.545, 9.438, 23.328], [7.098, 1.058, 17.043], [3.555, 9.441, 24.92], [1.993, 6.059, 16.702], [5.024, 5.942, 23.521], [4.709, 7.691, 25.34], [6.482, 4.252, 21.651], [2.297, 9.442, 23.337], [5.094, 4.376, 19.436], [5.768, 9.663, 15.805], [-0.125, 4.273, 19.498], [8.853, 6.385, 19.34], [7.515, 7.69, 25.281], [0.835, 2.518, 19.819], [3.654, 4.013, 20.909], [0.892, 7.694, 23.821], [3.982, 9.361, 19.868], [2.264, 0.692, 25.291], [2.554, 9.412, 21.3], [6.143, 5.942, 15.91], [3.56, 5.941, 24.917], [8.868, 0.828, 21.447], [6.144, 4.193, 23.814], [6.372, 0.661, 21.628], [9.955, 7.694, 25.344], [4.711, 4.192, 25.342], [2.267, 7.694, 25.292], [8.79, 1.873, 19.109], [1.004, 5.883, 19.722], [8.803, 9.441, 24.912], [2.3, 5.945, 23.336], [-0.227, 2.444, 23.523], [5.019, 9.444, 23.524], [1.208, 4.209, 21.701], [8.805, 2.443, 24.913], [4.957, 0.676, 20.038], [-0.126, 0.597, 20.041], [4.706, 0.693, 25.344], [2.384, 2.438, 21.224], [7.513, 0.694, 25.277], [9.954, 0.692, 25.341], [-0.092, 7.771, 19.97], [3.677, 7.58, 21.58], [7.516, 4.195, 25.29], [6.396, 7.726, 21.62], [6.136, 0.693, 23.812], [7.547, 2.45, 23.329], [7.839, 9.468, 21.27], [-0.224, 5.944, 23.528], [9.958, 4.191, 25.343], [1.112, 0.701, 21.69], [0.89, 0.693, 23.819], [8.805, 5.94, 24.915], [5.959, 2.489, 19.806], [8.943, 7.632, 21.517], [6.139, 7.693, 23.811], [0.423, 0.786, 17.913], [2.489, 5.852, 21.178], [3.968, 4.677, 15.029], [1.207, 9.463, 19.849], [2.298, 2.439, 23.337], [7.764, 5.96, 21.19], [5.021, 2.444, 23.524], [7.572, 2.456, 21.107], [8.886, 4.14, 20.816], [1.295, 3.501, 17.479], [6.454, 7.836, 17.586], [9.604, 8.451, 16.135], [4.545, 5.717, 13.184], [9.221, 9.436, 19.822], [8.855, 1.216, 17.372], [0.303, 7.976, 17.887], [3.602, 8.246, 17.119], [7.675, 6.044, 17.679], [4.088, 7.274, 14.354], [5.12, 7.737, 15.912], [1.848, 7.87, 16.842], [3.188, 1.743, 19.298], [6.591, 4.33, 17.813], [7.324, 2.058, 10.682], [2.552, 4.496, 16.172], [1.975, 1.782, 17.89], [5.694, 2.642, 15.443], [2.582, 2.151, 12.415], [10.199, 3.949, 16.076], [9.334, 4.53, 17.722], [6.551, 9.536, 19.616], [8.53, 9.465, 14.841], [5.435, 4.233, 16.265], [0.276, 3.595, 12.216], [8.641, 9.743, 17.401], [3.046, 1.444, 16.452], [0.963, 8.556, 15.435], [3.635, 0.76, 21.567], [9.366, 2.228, 15.948], [3.855, 6.097, 19.558], [5.089, 0.235, 18.023], [5.0, 0.993, 16.2], [6.371, 6.022, 19.652], [6.743, 9.732, 17.721], [8.844, 6.641, 16.186]]}, "run_times": ["melt and quench of 2 cells with the learned potential PET-MAD, 64 runs (180 atoms): 2,502 to 6,397 s each on 4 vCPUs (AMD EPYC, Intel Xeon).", "r²SCAN relaxation, 127 runs (180 atoms): 124 to 801 s each on 16 vCPUs (AMD EPYC, Intel Xeon).", "HSE06 single point, 4 runs (180 atoms): 538 to 1,555 s each on 16 vCPUs (AMD EPYC, Intel Xeon)."]}